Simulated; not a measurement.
{"formula": "Eu5O4(SeO3)2Cl3", "space_group": "C2/m", "property": "electric field gradients and quadrupole couplings", "method": {"name": "r²SCAN", "program": "dft", "known_error": "In our tests on 74 crystals, none a known magnet or with a U, 83 quadrupole couplings lay typically 10% from the measured ones, but small ones can be far off, and in four salts with nearly degenerate d orbitals Fe's Mössbauer splittings were mostly 1.6 to 3 times too large."}, "notes": ["The gradients are for atoms at rest. Vzz is the tensor's principal value of largest size. A coupling is the size of eQVzz/h, for the isotope's tabulated quadrupole moment Q (Stone, IAEA, INDC(NDS)-0833, 2021). A site's number counts its element's sites in the structure's order.", "Spin–orbit coupling is left out, which can move the gradients at and beside Eu. In our tests it moved some heavy elements' by next to nothing, and Bi's in Bi₂Se₃ by over half.", "The gradients are those of the magnetic state, whose order, uneven filling of the orbitals or slight distortion can give a site a gradient or an asymmetry that the structure's symmetry forbids. Where it makes a site's atoms differ, the largest is given. An NQR line leaves out the hyperfine field of that order, which would split it.", "The remaining notes are on the crystal's structure and ground state.", "r²SCAN puts Eu's filled 4f levels too high, which narrows the gap of a compound of divalent Eu or closes it, and its volume can be 5% too small. It also binds trivalent Eu too weakly, by about 0.6 eV for each Eu atom beyond its usual error, in our test against measurement.", "Beside the open 4f shell of trivalent Ce, Eu or Yb, the gap in r²SCAN usually opens at the 4f levels, and was 4 to 8 times too narrow in our tests on five oxides.", "r²SCAN can choose the wrong magnetic order, or give one to a crystal that really has none."], "caution": "Some of these results are doubtful; see the notes after them.", "structure": {"cell": {"a": 12.551, "b": 5.446, "c": 9.918, "beta": 89.44}, "sites": [["Eu", "2a", 0, 0, 0], ["Eu", "4i", 0.291, 0, 0.8907], ["Eu", "4i", 0.3952, 0, 0.2414], ["Se", "4i", 0.0869, 0, 0.3119], ["Cl", "2d", 0, 0.5, 0.5], ["Cl", "4i", 0.1678, 0, 0.6442], ["O", "4i", 0.216, 0, 0.2699], ["O", "8j", 0.0501, 0.2387, 0.206], ["O", "8j", 0.1457, 0.2532, 0.9413]], "relaxed_in": "r²SCAN", "starting_structure": "a guess, made by putting other elements into another crystal's structure, and relaxing or resizing it with learned potentials"}, "values": {"sites": {"Eu1": {"Vzz_1e21_V_per_m2": null}, "Eu2": {"Vzz_1e21_V_per_m2": null}, "Eu3": {"Vzz_1e21_V_per_m2": null}, "Se": {"Vzz_1e21_V_per_m2": -36.7, "asymmetry": 0.11}, "Cl1": {"Vzz_1e21_V_per_m2": 4.4, "asymmetry": 0.37, "Vzz_axis": "towards a neighbouring Eu", "isotope": "35Cl", "quadrupole_coupling_size_MHz": 8.7, "highest_NQR_line_MHz": 4.45}, "Cl2": {"Vzz_1e21_V_per_m2": -2.19, "asymmetry": 0.61, "Vzz_axis": "at 65° to its shortest bond (to Eu)", "isotope": "35Cl", "quadrupole_coupling_size_MHz": 4.32, "highest_NQR_line_MHz": 2.29}, "O1": {"Vzz_1e21_V_per_m2": 13.4, "asymmetry": 0.21, "isotope": "17O", "quadrupole_coupling_size_MHz": 8.32, "highest_NQR_line_MHz": 2.48}, "O2": {"Vzz_1e21_V_per_m2": 13.3, "asymmetry": 0.1, "isotope": "17O", "quadrupole_coupling_size_MHz": 8.2, "highest_NQR_line_MHz": 2.46}, "O3": {"Vzz_1e21_V_per_m2": -1.87, "asymmetry": 0.91, "isotope": "17O", "quadrupole_coupling_size_MHz": 1.16, "highest_NQR_line_MHz": 0.31}}}, "ground_state": {"method": "r²SCAN", "program": "dft", "energy_above_hull_meV_per_atom": 0, "magnetic_order": "ferromagnetic", "kind_of_order_is_decided_in_this_method": false}, "notes_on_the_results": {"notes": ["In 10²¹ V/m², Vzz comes out as −12.6 (asymmetry 0.01) at Eu1, −10.1 (asymmetry 0.37) at Eu2 and −17.0 (asymmetry 0.18) at Eu3. That isn't given as a value, since the f shell isn't half full, and this calculation can't be relied on for which of its orbitals are filled.", "By Löwdin's projections, Cl1's p orbital along the axis of Vzz holds 1.78 electrons, and the two across it 1.88 each on average; Cl2's p orbital along the axis of Vzz holds 1.86 electrons, and the two across it 1.82 each on average. These counts move charge from anions to cations, so they compare only between sites with like neighbours, and to about 0.03 electron. In our tests an imbalance of under 0.2 electron followed the gradient poorly.", "Where the asymmetry is near 1, Vzz's sign and axis say little.", "The remaining notes are on the crystal's structure and ground state.", "One compound that might be among its lowest competing phases, Eu₂O₂(SeO₃) (structure by analogy, space group Aem2, with 32 atoms in its primitive cell), went uncalculated, so the energy above the hull may be too low.", "Its Eu has a moment of about 6 μB, which marks it as trivalent, or nearly so. The real trivalent ion has no moment in its ground state, since its orbital moment, which is left out here, cancels its spin. r²SCAN also puts its one empty majority-spin 4f level at or just above the Fermi level, which closes any real gap or makes it far too narrow.", "The magnetic order is undecided, since the lowest states are too close to rank with confidence."]}, "run_times": {"this_property": ["r²SCAN single point with electric field gradients, 2 runs (20 atoms, spin-polarised): 2.2 min (288 k-points) and 4.6 min (576 k-points) on 16 vCPUs (AMD EPYC).", "r²SCAN single point (20 atoms, 320 k-points, spin-polarised): 2.7 min on 16 vCPUs (AMD EPYC).", "Together these used 2.5 vCPU-hours."]}}